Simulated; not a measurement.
{"formula": "PdAu8Al6", "space_group": "R-3", "property": "Mössbauer parameters", "of": {"nucleus": "197Au"}, "method": {"name": "r²SCAN", "program": "dft", "known_error": "Those of linear gold(I) were 11 to 38% too small, and those of square-planar gold(III) up to 1.9 mm/s off, most of all where the measured one is near zero."}, "notes": ["Spin–orbit coupling is left out, which can move the gradients at and beside Au. In our tests it moved some heavy elements' by next to nothing, and Bi's in Bi₂Se₃ by over half.", "Where the asymmetry is near 1, the signs and Vzz's axis say little.", "The line was fitted to shifts from −1.47 to +2.45 mm/s, so one outside that range may be further off."], "caution": "The crystal's structure or ground state is in some doubt; see the notes after the results.", "values": {"sites": {"Au1": {"isomer_shift_mm_per_s": null, "quadrupole_splitting_mm_per_s": 1.83, "Vzz_1e21_V_per_m2": 17.2, "asymmetry": 0, "Vzz_axis": "along c"}, "Au2": {"isomer_shift_mm_per_s": null, "quadrupole_splitting_mm_per_s": 1.19, "Vzz_1e21_V_per_m2": 10.1, "asymmetry": 0.82, "Vzz_axis": "at 62° to its shortest bond (to Al)"}}}, "structure": {"cell": {"a": 7.43, "c": 16.157}, "sites": [["Pd", "3a", 0, 0, 0], ["Au", "6c", 0, 0, 0.3673], ["Au", "18f", -0.0205, 0.3444, 0.2145], ["Al", "18f", 0.028, 0.6749, 0.9486]], "relaxed_in": "r²SCAN", "starting_structure": "a calculated one from the Alexandria database"}, "ground_state": {"method": "r²SCAN", "program": "dft", "energy_above_hull_meV_per_atom": 49, "magnetic_order": "none"}, "notes_on_the_results": {"notes": ["The parameters are for atoms at rest. Velocities are for the γ ray of 77.3 keV. The splitting has the sign of eQVzz, for the ground level's tabulated quadrupole moment Q of +547 mb (Stone, IAEA, INDC(NDS)-0833, 2021). A site's number counts its element's sites in the structure's order.", "At Au1 the isomer shift comes out as +4.24 mm/s.", "At Au2 the isomer shift comes out as +2.40 mm/s.", "By Löwdin's projections in the DFT code, Au1's d orbitals hold 9.60 electrons, and dxy + dx²−y² − (dxz + dyz)/2 − dz² is −0.10, with z along the axis of Vzz; Au2's d orbitals hold 9.64 electrons, and dxy + dx²−y² − (dxz + dyz)/2 − dz² is −0.04, with z along the axis of Vzz. These counts move charge from anions to cations, so they compare only between sites with like neighbours, and to about 0.03 electron. A positive imbalance makes Vzz more positive, but uneven p orbitals, which aren't counted, often outweigh it.", "The isomer shift is against a source in Pt, from the density at the nucleus by a straight line that is fitted to the measured shifts of 12 sites. It misses those by nearly a fifth of their range, so the shift isn't given as a value.", "The remaining notes are on the crystal's structure and ground state.", "The crystal's relaxation moved far from the starting structure."]}, "run_times": {"this_property": ["r²SCAN single point with electric field gradients (15 atoms, 784 k-points): 2.0 min on 4 vCPUs (Intel Xeon).", "r²SCAN single point with electric field gradients on a coarser k-mesh as a check (15 atoms, 7×7×7 k-mesh): 50 s on 4 vCPUs (Intel Xeon).", "r²SCAN single point (15 atoms, 7×7×7 k-mesh): 15 s on 16 vCPUs (AMD EPYC).", "Together these used 15 vCPU-minutes."]}}